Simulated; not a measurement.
{"formula": "K2CuMnS4", "space_group": "Fddd", "property": "magnetic ground state among collinear orders", "method": {"name": "r²SCAN", "program": "dft", "known_error": "On insulators without a U in our tests, it told rightly whether a magnet has a net moment or is an antiferromagnet in 124 of 135, missed measured ordered moments by 0.4 μB on average, and gave an order to 9 of 22 that really have none. Its competing phases and elements may have used any of our builds. Put on one zero, their energies agreed within 0.13 meV per atom in nine of ten, but about one magnetic run in fifty ended in another state."}, "notes": ["The moments are spins alone, and a site's is that within a sphere whose radius is about 0.4 of its atom's shortest bond."], "caution": "Some of these results are doubtful; see the notes after them.", "values": {"magnetic_order": "ferromagnetic", "kind_of_order_is_decided_in_this_method": true, "net_moment_μB_per_formula_unit": 2.0, "magnetisation_T": 0.12, "site_moments_μB": {"Cu": -0.07, "Mn": 2.06, "S": -0.04}, "list_of_orders": [{"order": "parallel spins", "energy_meV_per_magnetic_atom": 0}, {"order": "spins opposed in none of the Mn–Mn pairs at 5.49 Å, half at 6.54 Å and none at 6.95 Å", "energy_meV_per_magnetic_atom": 1.6}, {"order": "spins opposed in all of the Mn–Mn pairs at 5.49 Å, 3/4 at 6.54 Å and half at 6.95 Å", "energy_meV_per_magnetic_atom": 2.3}, {"order": "spins opposed in none of the Mn–Mn pairs at 5.49 Å, all at 6.54 Å and none at 6.95 Å", "energy_meV_per_magnetic_atom": 3.3}]}, "structure": {"origin_choice": 2, "cell": {"a": 5.493, "b": 12.764, "c": 22.145}, "sites": [["K", "16g", 0.125, 0.125, 0.4441], ["Cu", "8a", 0.125, 0.125, 0.125], ["Mn", "8b", 0.125, 0.125, 0.625], ["S", "32h", 0.1035, 0.2791, 0.9298]], "relaxed_in": "r²SCAN", "starting_structure": "a calculated one from the Open Quantum Materials Database"}, "ground_state": {"method": "r²SCAN", "program": "dft", "energy_above_hull_meV_per_atom": 17}, "notes_on_the_results": {"notes": ["By their coarse meshes of k-points, the list's energies can be several meV off.", "This is the lowest state found from 12 collinear starts. The list's distances and energies, per Mn, are from rougher runs with fewer k-points, on the structure relaxed from parallel spins. With the full k-points, and relaxed only where that promised a gain, the best other state lies 1.7 meV per Mn higher. The list leaves out further states, from +3.6 up.", "Without a U, the gap in r²SCAN of a compound with moments on an open d shell can be several times too narrow."]}}